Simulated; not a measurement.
{"formula": "AcCoN3", "space_group": "C2/m", "property": "refractive index and optical absorption", "method": {"name": "r²SCAN by independent particles, moved to HSE06's gap, without excitons, local fields, phonons or spin–orbit coupling", "program": "dft"}, "notes": ["The onsets share the error of HSE06's gap. In our tests on eight compounds of Cr, Fe, Co or Ni without moments, HSE06's gap was always wider than the measured one, by 0.5 to 2.3 eV, about as much as it lay above plain r²SCAN's.", "Coordinates of k are in the reciprocal axes of the conventional cell."], "caution": "Some of these results are doubtful; see the notes after them.", "structure": {"cell": {"a": 10.821, "b": 4.227, "c": 7.481, "beta": 101.05}, "sites": [["Co", "4i", 0.0384, 0, 0.1518], ["Ac", "4i", 0.3338, 0, 0.2091], ["N", "4i", 0.1016, 0, 0.3716], ["N", "4i", 0.1323, 0, 0.9711], ["N", "4i", 0.1505, 0, 0.5265]], "relaxed_in": "r²SCAN", "starting_structure": "a calculated one, made by putting other elements into a structure from the Materials Project or the Crystallography Open Database and relaxing it with the learned potential PET-OMat"}, "values": {"refractive_index_at_long_wavelengths": 2.88, "electronic_permittivity": 8.59, "refractive_index_at_589_nm": 3.21, "refractive_index_at_589_nm_by_polarisation": {"at 16° from a": 2.3, "along b": 2.76, "at 27° from c": 4.56}, "birefringence_at_long_wavelengths": 1.271, "birefringence_at_589_nm": 2.258, "abbe_number": null, "onset_of_direct_absorption_at_1_per_μm_eV": 1.81, "onset_above_band_gap_eV": 0.21, "onset_of_direct_absorption_at_10_per_μm_eV": 1.92, "direct_absorption_at_589_nm_per_μm": 18, "efficiency_of_an_ideal_solar_cell_0.5_μm_thick_by_direct_absorption_percent": 23.1}, "ground_state": {"method": "r²SCAN", "program": "dft", "energy_above_hull_meV_per_atom": 0, "magnetic_order": "none"}, "notes_on_the_results": {"notes": ["The shift to HSE06's gap, of 1.07 eV, is probably set by d or f levels. It would then be false for the other transitions, and this spectrum far from the real one.", "Every transition is moved up by 1.07 eV, which makes the least direct gap 1.81 eV, as in HSE06. The band gap in HSE06 is 1.60 eV, and without phonons nothing is absorbed between the two.", "The transition across r²SCAN's least direct gap, at a point near k = (1.04, 0, −0.17), is forbidden or nearly so: its Kane energy 2|p|²/m is under 0.01 eV. The first transition at that point whose mean Kane energy is 1 eV or more lies 1.85 eV higher.", "The polarisations' onsets lie close together: their spread, from where one reaches 1 per μm to where all do, is 0.06 eV.", "Up to 9 eV, the mean ε₂, smoothed by 0.1 eV, has 6 peaks, of which the lowest in energy and the most prominent are 4.4 at 2.0 eV, 12 at 3.2 eV, 13 at 3.7 eV and 7.0 at 5.9 eV.", "Light of 589 nm lies above the direct gap, so the index there is the real part of a complex one, which we haven't tested and which can change fast with the wavelength. The mean index doesn't rise from 656 nm to 486, where it is 3.68 and 3.37, so it has no Abbe number.", "The mean indices, the absorption, its onsets and the efficiency are from n and k averaged over the three principal polarisations, whose permittivities are the eigenvalues of the complex tensor. The electronic permittivity is the mean of those eigenvalues in the static limit, and so needn't be the mean index squared. At 589 nm the three polarisations have indices of 2.30, 2.76 and 4.56, and coefficients 4πk/λ of 38, 11 and 5.8 per μm. Where the polarisations differ much, a real film or powder can be far from their mean, depending on its grains' size and orientation.", "Sunlight (AM1.5G) offers 25.5 mA/cm² above the band gap of 1.60 eV, of which a film 500 nm thick on a mirror, with no reflection at its front, absorbs 19.4 by direct transitions. With only the radiative loss of a perfect absorber with that gap, a film's efficiency would be 23.1%. That is as uncertain as the absorption near the edge.", "The shift exceeds the gap that it corrects, so the strength of the absorption near the edge is uncertain.", "If this gap lies between the filled and the empty d levels of Co, HSE06 may overstate it, since in pyrite it sets such levels over 1 eV farther apart than GW does (Zhang and Jiang, 2021, Front. Chem. 9, 747972). The onsets would then be too high, and the index too low.", "The remaining notes are on the crystal's structure and ground state.", "At its size, the gap in r²SCAN is typically 20 to 40% too narrow, by our tests, and can be under half the real one."], "on_the_method": {"known_error": "In our test on pyrite, in which so large a shift was set by d levels, this method put the edge of absorption over 1 eV too high."}}, "run_times": {"this_property": ["HSE06 single point with band energies (10 atoms, 108 k-points, bands at 12 k-points): 54 s on 16 vCPUs (Intel Xeon).", "r²SCAN single point with independent-particle optics, 2 runs (10 atoms, 200 k-points): 62 s (1 k-point for the optics, 48 empty bands) and 18 min (69 empty bands, k·p interpolation between the k-points) on 4 vCPUs (Intel Xeon).", "Together these used 89 vCPU-minutes."]}}